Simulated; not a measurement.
{"formula": "YCoIrSi2", "space_group": "I-4m2", "property": "Bader charges", "method": {"name": "r²SCAN, with Bader's analysis of the density", "program": "our DFT code", "known_error": "In our tests on over 100 crystals, our DFT code's and VASP's mean charges of an element differed by 0.01 e in the median, and by about 0.3 e at most, in perchlorates, where our DFT code's match a calculation with all the electrons."}, "notes": ["A Bader charge is not an oxidation state: in a salt it's usually smaller, and in an alloy it also counts how the atoms share the space.", "Our own script averages the atoms' charges, and gives any maximum of the density on a bond between two like atoms of a non-metal or metalloid to those atoms.", "Electrons between the atoms, as in an electride, count as an atom's unless the density has a maximum there.", "The values leave out spin–orbit coupling."], "structure": {"cell": {"a": 3.956, "c": 9.908}, "sites": [["Y", "2a", 0, 0, 0], ["Co", "2c", 0, 0.5, 0.25], ["Ir", "2d", 0, 0.5, 0.75], ["Si", "4e", 0, 0, 0.3755]], "relaxed_in": "r²SCAN", "starting_structure": "a calculated one from the Open Quantum Materials Database"}, "values": {"mean_charges_e": {"Y": 1.76, "Co": -0.33, "Ir": -2.21, "Si": 0.39}, "mean_basin_volumes_Å3": {"Y": 14.2, "Co": 13.2, "Ir": 23.2, "Si": 13.4}}, "ground_state": {"method": "r²SCAN", "program": "our DFT code", "energy_above_hull_meV_per_atom": 0, "magnetic_order": "none"}, "run_times": {"this_property": ["Our DFT code, r²SCAN single point with Bader charges (5 atoms, 1,125 k-points): 29 s on 4 vCPUs (AMD EPYC)."]}}